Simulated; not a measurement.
{"formula": "CaMg2", "space_group": "P6_3/mmc", "property": "relaxed structure and ground state", "method": {"name": "r²SCAN+D3", "program": "dft", "in_general": "The crystal is relaxed with density functional theory in a plane-wave PAW code, using r²SCAN+D3, with spin. That is r²SCAN, a meta-GGA functional, with the D3(BJ) correction for dispersion forces. DFT starts from a learned potential's guess (PET-MAD or PET-OMat) where that lies near the starting structure, and from the starting structure too where the guess goes far. A few collinear magnetic orders are tried wherever a moment survives, and the relaxation keeps the starting symmetry unless such an order lowers it. All this is at 0 K, for perfectly ordered crystals, without zero-point energy, spin–orbit coupling or a Hubbard U. D3 adds an attraction between pairs of atoms, whose strength goes by their elements and their numbers of neighbours. It is used with Becke–Johnson damping and without its three-body term. D4 has one, but its pair terms differ too, since they depend on charges and have other fitted numbers. In the binding between layers, chains or molecules, that difference outweighed the triples in about half of 38 crystals that we compared. For some elements the pairs' strength can change abruptly with the number of neighbours, which put steps of up to 75 meV per atom in the energies of their measured crystals as we scaled the cells. Such steps turned up with Cr, Mn, Fe, Co, Ni, Ge, Mo, Tc, Ru, Pd, In, Sn, W, Re, Tl and Pb, though seldom with some of them."}, "structure": {"cell": {"a": 6.184, "c": 10.006}, "sites": [["Ca", "4f", "1/3", "2/3", 0.0619], ["Mg", "2a", 0, 0, 0], ["Mg", "6h", 0.8315, 0.663, 0.25]], "relaxed_in": "r²SCAN+D3", "starting_structure": "a measured one from the Crystallography Open Database", "before_relaxation": {"space_group": "P6_3/mmc", "cell": {"a": 6.261, "c": 10.157}, "sites": [["Ca", "4f", "1/3", "2/3", 0.0619], ["Mg", "2a", 0, 0, 0], ["Mg", "6h", 0.8313, 0.6626, 0.25]]}}, "values": {"volume_Å3_per_atom": 27.61, "density_g_per_cm3": 1.78, "formation_energy_eV_per_atom": -0.13, "band_gap_eV": 0.0, "magnetic_order": "none"}, "measured": ["Measured at an unlisted temperature: a = 6.261 Å and c = 10.157 Å (Amerioun et al., Inorganic Chemistry, 2003; COD 4313238). The relaxed volume is 3.9% smaller. In the measured cell, the relaxed fractional coordinates put every atom within 0.01 Å of its measured place."], "notes_on_the_results": {"notes": ["Relaxed CaMg₂: space group P6_3/mmc, 12 atoms in the primitive cell, 27.61 Å³ per atom, 1.78 g/cm³", "Neighbours: Ca has 12 Mg (3 at 3.59 and 9 at 3.62 Å) and 4 Ca (1 at 3.76 and 3 at 3.78 Å). Mg1 has 6 Mg at 3.08 Å and 6 Ca at 3.62 Å [icosahedron]. Mg2 has 6 Mg (2 at 3.06, 2 at 3.08 and 2 at 3.13 Å) and 6 Ca (2 at 3.59 and 4 at 3.62 Å) [icosahedron].", "Formation energy: −0.130 eV per atom, from fcc Ca (space group Fm-3m) and hcp Mg (space group P6_3/mmc).", "Magnetism: no moments. No lower state came from starting with parallel or opposed spins.", "Band gap (r²SCAN+D3): none, so it is a metal. The density of states at the Fermi level, averaged over about 0.1 eV, is 0.56 per eV per atom."]}, "run_times": {"this_calculation": ["r²SCAN+D3 single point, 8 runs (12 atoms): from 8 s (320 k-points) to 25 s (144 k-points, spin-polarised, light settings) on 4 vCPUs (AMD EPYC), summing to 2.1 min.", "r²SCAN+D3 single point, 2 runs (24 atoms, 72 k-points, spin-polarised, light settings): 12 to 21 s each on 16 vCPUs (AMD EPYC).", "r²SCAN+D3 relaxation, 2 runs (12 atoms): 7 s (144 k-points, 5 steps) and 14 s (320 k-points, 4 steps) on 16 vCPUs.", "r²SCAN+D3 single point with band energies (12 atoms, 196 k-points, bands at 88 k-points): 8 s on 16 vCPUs (AMD EPYC).", "s-dftd3, D3 dispersion energies at several volumes (12 atoms): 1 s on 4 vCPUs (AMD EPYC).", "Together these used 25 vCPU-minutes."]}}